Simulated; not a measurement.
{"property": "formation energy and charge levels of a defect in a 2D semiconductor or insulator", "host": "monolayer MoSe₂ (2H)", "formula": "MoSe2", "defect": "an adatom of Ba", "symbol": "Ba_ad", "series": ["Adatoms on monolayer MoSe₂, with what is put in changing", "Monolayers with Ba as an adatom, with the host changing"], "method": "Plane-wave PAW DFT in our DFT code, on a free-standing monolayer that repeats only in its plane, with no symmetry and no vibrations. r²SCAN+rVV10 made 88 rough relaxations in a cell of 48 sites at one k-point, from different sites, remade bonds, random moves and net spins, and from the lowest neutral shapes among 120 relaxations in a learned potential. The search had no starts from the learned potential PET-MAD. In 3,051 other cases its starts gave a neutral form over 0.1 eV (4% of a typical gap) below the other first starts' in 1.0%, and such a form of another defect in 2.4%. That test covered only neutral states. r²SCAN+rVV10 relaxed the lowest few at each charge in the main cell of 108 sites at Γ, and HSE06, which has no dispersion here, relaxed the lowest few of those, and each charge's shape at the next. r²SCAN+rVV10 also tried HSE06's lowest. rev-vdW-DF2 relaxed only r²SCAN+rVV10's lowest, or failing that HSE06's. Each of these three functionals has its own lattice, which is held. Forces were brought under 0.025 eV/Å. The charges from −2 to +2 were tried. The screened hybrid is a single point on HSE06's structure. It is r²SCAN with a share of exact exchange that follows the sheet's calculated screening, from 6% at short range to 100% at long range. Spin–orbit coupling is only in the values that name it, which are single points with any moment along the normal. Each listed charge's lowest state in the main cell was tested by our DFT code's search for lower electronic states. A charged cell is corrected to a lone defect by our own form of the dielectric-slab correction (after Komsa and others, Phys. Rev. X 4, 031044), with r²SCAN+rVV10's static polarisabilities and the far atoms' potentials.", "lab_check_and_known_error": "This kind missed its lab check for levels, sites and ionisation energies, and passed it for the type of doping. The levels were measured by tunnelling in Mo and W dichalcogenides on substrates, while these sheets are free, and are themselves uncertain by 0.1 to 0.35 eV. With spin–orbit shifts added, HSE06's one-electron levels missed 21 measured depths by 0.30 eV on average (14% of the gap, against a mark of 10%), mostly by being shallower, and ordered 87% of clearly different pairs rightly. Its charge transition levels missed 12 by 0.29 eV (15%), the screened hybrid's by 0.27 (14%), and both ordered only 55% rightly. HSE06 had the measured type of doping in 24 of 26 cases, and the site, shape or spin in 10 of 14, some of them measured on thicker crystals, and two hosts' ionisation energies missed by 3% on average. Before doubtful measurements were set aside those were 25 of 29, 10 of 15 and, for three hosts, 6%. No formation energy was checked against a measurement. In r²SCAN+rVV10, and mostly in Mo and W dichalcogenides, a cell about twice as large moved formation energies and levels by 0.02 eV on average (under 1% of the mean energy or gap), though a shallow carrier's can move by 0.2. In that functional VASP repeated 49 formation energies to 0.02 eV on average (0.7% of their mean size), and 99 levels to under 0.01 eV (0.3% of the gap). In 59 cases from across this kind, a search with three times the starts found an HSE06 state that was over 0.1 eV lower (4% of a typical gap) at 10 of 195 charges, by up to 0.85 eV, though at none in a Mo or W dichalcogenide.", "definitions": "A defect counts as named while its guests stay near their sites and no other atom leaves its own by most of a bond. Other defects of the same atoms, such as swaps, weren't searched in full. Charge transition levels are thermodynamic, between the lowest shapes and spins found at each charge, and include the weakly screened energy of charging a sheet in vacuum. Of the band gaps, only the screened hybrid's and G₀W₀'s have that energy too, so a level just beyond another method's edge (a negative depth) can be inside a free sheet's gap. The screened hybrid's depths can be a few tenths of an eV too large, as its gap is mostly wider than G₀W₀'s and lacks spin–orbit coupling. A substrate or a dielectric would narrow the gap, and make donors and acceptors shallower. A carrier spreads over the cell if its mean weight on the outer half of the atoms is over 60% of that on all. A charge that is only such a carrier isn't counted, and a method that doesn't hold a charge has no value for its levels. A defect that is positive at mid-gap acts as a donor, and one that is negative as an acceptor, while a neutral one may still be a deep trap. There two charges are given where a level lies within 0.1 eV, and a neutral defect's spread carrier counts as given up. The screening length is 2π times the in-plane polarisability. One-electron levels are Kohn–Sham eigenvalues above that method's valence band, aligned by the far atoms with no charge correction. They're among the ten bands on either side of the last filled one, less those that spread over the cell. Without spin or spin–orbit coupling each holds two electrons. HSE06's solid reservoirs have r²SCAN+rVV10's cells, which are scaled to its own minimum unless they hold layers, chains or molecules. In a limit that is rich in one of the host's elements, the monolayer sets the other's, and no further compound is considered. A method in which the monolayer is unstable against its elements has no such limits. Heights count from the bent sheet, and nearest atoms are in Å from the defect's middle, with z along the normal. Moments are Hirshfeld's. A small v is a vacancy.", "notes": ["Ba_ad(-1) is counted, in r²SCAN+rVV10 and the runs that start from it, with a net spin of 3 μB.", "Ba_ad(-1) has opposed moments in HSE06, which favours them, so it may be a broken-symmetry stand-in for the true spin state. Its largest moment is 0.6 μB there, and 0.5 in r²SCAN+rVV10.", "In HSE06 the level to the charge -2 lies well inside the conduction band, and isn't listed."], "host_values": {"lattice_constants_Å": {"HSE06": [3.281], "r²SCAN+rVV10": [3.304], "rev-vdW-DF2": [3.304]}, "bonds_in_HSE06_Å": {"Mo–Se": [2.51]}, "band_gap_eV": {"HSE06": 1.98, "screened hybrid": 2.44, "r²SCAN+rVV10": 1.57, "rev-vdW-DF2": 1.49, "r²SCAN+rVV10 with spin–orbit coupling": 1.46, "G₀W₀ from r²SCAN, on HSE06's structure": 2.18}, "valence_band_from_the_vacuum_eV": {"HSE06": -5.72, "screened hybrid": -5.99, "r²SCAN+rVV10": -5.58, "rev-vdW-DF2": -5.53, "r²SCAN+rVV10 with spin–orbit coupling": -5.48}, "static_screening_length_in_r²SCAN+rVV10_Å": 49.5, "carriers_trapped_by_the_perfect_sheet": {"about": "In the same cells and methods, the sheet with no defect was searched for a pair of holes or of electrons that traps itself, from joined atoms and broken bonds, and in HSE06 for a single carrier, from a few distortions. A positive depth means that they are lower trapped than in the band, and a negative one that the state is metastable. No barrier to trapping was calculated, and none of this was checked against a measurement.", "states": [{"carriers": "an electron", "structure_in_HSE06": "No bond is made or broken. The largest moment is 0.53 μB, on Mo.", "transition": "(0/-1)", "below_the_conduction_band_eV": {"HSE06": -0.29, "screened hybrid": -0.07}}]}, "formation_energy_eV_per_formula_unit": {"HSE06": -2.31, "r²SCAN+rVV10": -2.05, "rev-vdW-DF2": -1.85}}, "formation_energy_when_neutral_eV": {"from bcc Ba": {"HSE06": 0.12, "r²SCAN+rVV10": -0.04, "rev-vdW-DF2": 0.31}}, "energy_released_as_the_free_neutral_atom_joins_the_sheet_eV": {"HSE06": 1.64, "r²SCAN+rVV10": 2.22, "rev-vdW-DF2": 1.6}, "charge_with_the_Fermi_level_at_mid_gap": {"HSE06": "+1", "screened hybrid": "+1", "r²SCAN+rVV10": "+1", "rev-vdW-DF2": "+1"}, "charges_stable_within_the_gap": {"HSE06": [2, 1, 0], "screened hybrid": [2, 1, 0]}, "charge_transition_levels": [{"transition": "(+2/+1)", "from_the_vacuum_eV": {"HSE06": -5.1, "screened hybrid": -5.08, "r²SCAN+rVV10": -5.13, "rev-vdW-DF2": -5.22, "r²SCAN+rVV10 with spin–orbit coupling": -5.12}, "above_the_valence_band_eV": {"HSE06": 0.62, "screened hybrid": 0.91, "r²SCAN+rVV10": 0.45, "rev-vdW-DF2": 0.32, "r²SCAN+rVV10 with spin–orbit coupling": 0.36}, "below_the_conduction_band_eV": {"HSE06": 1.36, "screened hybrid": 1.53, "r²SCAN+rVV10": 1.12, "rev-vdW-DF2": 1.18, "r²SCAN+rVV10 with spin–orbit coupling": 1.11}}, {"transition": "(+1/0)", "from_the_vacuum_eV": {"HSE06": -4.36, "screened hybrid": -4.35, "r²SCAN+rVV10": -4.41, "rev-vdW-DF2": -4.38, "r²SCAN+rVV10 with spin–orbit coupling": -4.41}, "above_the_valence_band_eV": {"HSE06": 1.36, "screened hybrid": 1.64, "r²SCAN+rVV10": 1.17, "rev-vdW-DF2": 1.15, "r²SCAN+rVV10 with spin–orbit coupling": 1.07}, "below_the_conduction_band_eV": {"HSE06": 0.62, "screened hybrid": 0.8, "r²SCAN+rVV10": 0.4, "rev-vdW-DF2": 0.34, "r²SCAN+rVV10 with spin–orbit coupling": 0.39}}, {"transition": "(0/-1)", "caution": "Some of these results are doubtful; see the notes after them.", "from_the_vacuum_eV": {"HSE06": -3.49, "screened hybrid": -3.46, "r²SCAN+rVV10": -3.54, "rev-vdW-DF2": -3.75, "r²SCAN+rVV10 with spin–orbit coupling": -3.53}, "above_the_valence_band_eV": {"HSE06": 2.24, "screened hybrid": 2.52, "r²SCAN+rVV10": 2.04, "rev-vdW-DF2": 1.78, "r²SCAN+rVV10 with spin–orbit coupling": 1.95}, "below_the_conduction_band_eV": {"HSE06": -0.26, "screened hybrid": -0.08, "r²SCAN+rVV10": -0.47, "rev-vdW-DF2": -0.29, "r²SCAN+rVV10 with spin–orbit coupling": -0.48}, "notes_on_the_results": {"caution": ["In HSE06 and the screened hybrid the perfect sheet's own level for trapped electrons is deeper than this one or within 0.2 eV of it, so in this step the defect holds them little better, if at all. In HSE06, r²SCAN+rVV10 and r²SCAN+rVV10 with spin–orbit coupling electrons reach far into the cell's vacuum, so that state may not be bound. At the charge -1, r²SCAN+rVV10 has another shape or spin than HSE06, and rev-vdW-DF2 starts from that."]}}], "agreement_of_the_methods": "HSE06, r²SCAN+rVV10 and rev-vdW-DF2 disagree on the sign of the formation energy from the elements, and span 0.35 eV, or 113% of the largest. HSE06, screened hybrid, r²SCAN+rVV10 and rev-vdW-DF2 agree on its charge at mid-gap. From the vacuum, the 4 functionals' (+2/+1) levels span 0.14 eV, or 7% of HSE06's gap. From the vacuum, the 4 functionals' (+1/0) levels span 0.06 eV, or 3% of HSE06's gap. From the vacuum, the 4 functionals' (0/-1) levels span 0.29 eV, or 15% of HSE06's gap.", "states": [{"charge": 2, "method": "HSE06", "net_spin_μB": 0, "structure": "One Ba lies 2.42 Å beyond the sheet's outer plane of atoms, in line with a site of Mo along the normal, with 3 Se at 3.11 Å and 1 Mo at 4.02 Å.", "Bader_charges_e": ["Ba +1.61"], "one_electron_levels_in_the_gap_eV": {"HSE06": ["1.86: empty, 81% on Mo, 18% on Se", "1.91 (×2): empty, 46% on Mo, 38% on Se, 17% on Ba"], "r²SCAN+rVV10 with spin–orbit coupling": ["1.36 (×2): empty", "1.42 (×4): empty"]}, "charge_correction_eV": 3.92, "nearest_atoms": ["Ba 0.00 0.00 4.13", "Se 0.00 1.96 1.71", "Se 1.70 -0.98 1.71", "Se -1.70 -0.98 1.71", "Mo 0.00 0.00 0.11"], "next_states_found": [{"higher_by_eV": {"HSE06": 0.12}, "net_spin_μB": 0, "structure": "One Ba lies 2.42 Å beyond the sheet's outer plane of atoms, in a hollow, with 3 Se at 3.11 Å."}]}, {"charge": 1, "method": "HSE06", "net_spin_μB": 1, "structure": "One Ba lies 2.33 Å beyond the sheet's outer plane of atoms, in line with a site of Mo along the normal, with 3 Se at 3.05 (×2) and 3.07 Å and 1 Mo at 3.93 Å.", "largest_moments_μB": ["Mo 0.67", "Mo 0.16", "Mo 0.11", "Mo 0.07"], "Bader_charges_e": ["Ba +1.55"], "one_electron_levels_in_the_gap_eV": {"HSE06": ["1.05: up, filled, 70% on Mo, 29% on Se", "1.97: up, empty, 62% on Mo, 30% on Se, 8% on Ba", "1.96: down, empty, 67% on Mo, 26% on Se, 6% on Ba"], "r²SCAN+rVV10 with spin–orbit coupling": ["1.11: filled", "1.46 (×2): empty"]}, "charge_correction_eV": 1.19, "nearest_atoms": ["Ba 0.00 0.00 4.03", "Se 0.03 1.93 1.67", "Se 1.69 -0.95 1.67", "Se -1.78 -1.03 1.75", "Mo -0.14 -0.09 0.10"], "next_states_found": [{"higher_by_eV": {"HSE06": 0.04}, "net_spin_μB": 1, "structure": "One Ba lies 2.33 Å beyond the sheet's outer plane of atoms, in line with a site of Mo along the normal, with 3 Se at 3.00 and 3.09 (×2) Å and 1 Mo at 3.93 Å."}, {"higher_by_eV": {"HSE06": 0.04}, "net_spin_μB": 1, "structure": "One Ba lies 2.30 Å beyond the sheet's outer plane of atoms, in a hollow, with 3 Se at 3.01 and 3.05 (×2) Å and 3 Mo at 4.39 and 4.42 (×2) Å. Its moments are opposed (a broken-symmetry state), so this isn't a true gap between multiplets."}]}, {"charge": 0, "method": "HSE06", "net_spin_μB": 2, "structure": "One Ba lies 2.22 Å beyond the sheet's outer plane of atoms, in a hollow, with 3 Se at 2.98 Å and 3 Mo at 4.37 Å.", "largest_moments_μB": ["Mo 0.59", "Mo 0.59", "Mo 0.59", "Ba 0.06", "Mo 0.06", "Mo 0.06", "Mo 0.06"], "Bader_charges_e": ["Ba +1.48"], "one_electron_levels_in_the_gap_eV": {"HSE06": ["1.07 (×2): up, filled, 68% on Mo, 29% on Se", "0.60: down, filled, 69% on Mo, 30% on Se"], "r²SCAN+rVV10 with spin–orbit coupling": ["0.31: filled", "1.13: filled", "1.17: filled"]}, "nearest_atoms": ["Ba 0.00 0.00 3.91", "Se 1.68 0.97 1.64", "Se -1.69 0.97 1.65", "Se -0.01 -1.95 1.64", "Mo -0.01 2.06 0.05", "Mo 1.78 -1.03 0.05", "Mo -1.79 -1.03 0.05", "Se 3.35 -1.94 1.74", "Se -0.01 3.88 1.74", "Se -3.37 -1.94 1.74"], "next_states_found": [{"higher_by_eV": {"HSE06": 0.03}, "net_spin_μB": 2, "structure": "One Ba lies 2.24 Å beyond the sheet's outer plane of atoms, in line with a site of Mo along the normal, with 3 Se at 2.96 and 3.04 (×2) Å and 1 Mo at 3.85 Å."}, {"higher_by_eV": {"HSE06": 0.1}, "net_spin_μB": 0, "structure": "One Ba lies 2.22 Å beyond the sheet's outer plane of atoms, in a hollow, with 3 Se at 2.98 Å and 3 Mo at 4.37 Å. Its moments are opposed (a broken-symmetry state), so this isn't a true gap between multiplets."}]}, {"charge": -1, "method": "HSE06", "net_spin_μB": 1, "structure": "One Ba lies 2.28 Å beyond the sheet's outer plane of atoms, in line with a site of Mo along the normal, with 3 Se at 3.03 (×2) and 3.09 Å and 1 Mo at 3.89 Å.", "largest_moments_μB": ["Mo 0.59", "Mo 0.59", "Mo 0.50", "Mo 0.50", "Mo -0.42", "Mo -0.30", "Mo -0.30"], "Bader_charges_e": ["Ba +1.23"], "one_electron_levels_in_the_gap_eV": {"HSE06": ["1.14 (×2): up, filled, 66% on Mo, 32% on Se", "0.14: down, filled, 72% on Mo, 28% on Se", "0.25: down, filled, 70% on Mo, 29% on Se", "1.54: down, filled, 52% on Mo, 28% on Ba, 20% on Se", "1.81: down, empty, 53% on Ba, 33% on Mo, 14% on Se"], "r²SCAN+rVV10 with spin–orbit coupling": ["0.11: filled", "1.24 (×2): filled", "1.30: filled", "1.46: empty"]}, "charge_correction_eV": 0.48, "nearest_atoms": ["Ba 0.00 0.00 3.95", "Se -0.10 1.94 1.63", "Se 1.63 -1.06 1.63", "Se -1.79 -1.03 1.66", "Mo -0.09 -0.06 0.06"], "next_states_found": [{"higher_by_eV": {"HSE06": 0.12}, "net_spin_μB": 3, "structure": "One Ba lies 2.36 Å beyond the sheet's outer plane of atoms, in line with a site of Mo along the normal, with 3 Se at 3.08 (×2) and 3.14 Å and 1 Mo at 3.97 Å."}, {"higher_by_eV": {"HSE06": 0.22}, "net_spin_μB": 3, "structure": "One Ba lies 2.41 Å beyond the sheet's outer plane of atoms, in a hollow, with 3 Se at 3.11 Å."}]}], "lowest_neutral_shapes_of_the_search": [{"method": "r²SCAN+rVV10, roughly, in the small cell", "above_the_lowest_eV": 0.0, "net_spin_μB": 2, "structure": "One Ba lies 2.20 Å beyond the sheet's outer plane of atoms, in a hollow, with 3 Se at 2.98 Å and 3 Mo at 4.36 Å."}, {"method": "r²SCAN+rVV10, roughly, in the small cell", "above_the_lowest_eV": 0.02, "net_spin_μB": 0, "structure": "One Ba lies 2.27 Å beyond the sheet's outer plane of atoms, in line with a site of Mo along the normal, with 3 Se at 2.98 (×2) and 3.06 Å and 1 Mo at 3.88 Å."}, {"method": "r²SCAN+rVV10, roughly, in the small cell", "above_the_lowest_eV": 0.2, "net_spin_μB": 0, "structure": "One Ba lies 2.24 Å beyond the sheet's outer plane of atoms, with 4 Se at 2.94, 2.97, 3.15 and 4.01 Å and 2 Mo at 4.14 and 4.41 Å."}], "run_times": ["r²SCAN+rVV10 single point in our DFT code (48 atoms): 16 s on 4 vCPUs (AMD EPYC).", "r²SCAN+rVV10 rough relaxations of the search, up to eight in turn, in our DFT code, 16 runs (49 atoms): 134 to 3,020 s each on 4 vCPUs (AMD EPYC 9755).", "relaxations with a learned potential, and not DFT (49 atoms): 7 s on one shared H100.", "r²SCAN+rVV10 single point in our DFT code, 6 runs (108 to 109 atoms): 37 to 247 s each on 16 vCPUs (AMD EPYC, AMD EPYC 9755).", "r²SCAN+rVV10 relaxation in our DFT code, 15 runs (109 atoms): 121 to 910 s each on 16 vCPUs (AMD EPYC 9755, Intel Xeon 6975P-C).", "HSE06 single point in our DFT code (108 atoms): 18 s on one H200.", "HSE06 relaxation in our DFT code, 23 runs (109 atoms): 15 to 58 s each on one H100.", "HSE06 search for a lower electronic state in our DFT code, 6 runs (109 atoms): 46 to 71 s each on one H100.", "r²SCAN+rVV10 search for a lower electronic state in our DFT code, 9 runs (109 atoms): 564 to 1,283 s each on 16 vCPUs (AMD EPYC 9755).", "screened hybrid single point in our DFT code (108 atoms): 23 s on one H200.", "screened hybrid single point with a search for a lower electronic state in our DFT code, 4 runs (109 atoms): 43 to 153 s each on one H100.", "rev-vdW-DF2 single point in our DFT code (108 atoms): 30 s on 16 vCPUs (AMD EPYC).", "rev-vdW-DF2 relaxation with a search for a lower electronic state in our DFT code, 4 runs (109 atoms): 126 to 772 s each on 16 vCPUs (AMD EPYC 9755).", "r²SCAN+rVV10 spin–orbit single point in our DFT code (108 atoms): 14 s on one H200.", "r²SCAN+rVV10 spin–orbit single point with a search for a lower electronic state in our DFT code, 4 runs (109 atoms): 20 to 66 s each on one H100."]}